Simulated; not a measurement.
{"formula": "Cu2PdCl4", "space_group": "I4/m", "property": "spin–orbit splittings at the band edges", "method": {"name": "r²SCAN with spin–orbit coupling", "program": "dft", "known_error": "In our tests on 11 semiconductors with no atom heavier than tellurium, r²SCAN's split-off energies were typically 5% under the measured ones (in Carrier and Wei, arXiv:cond-mat/0403409), while its gaps are usually too narrow, and its spin splittings have had only one test against measurement (Sakano et al., arXiv:1205.3005)."}, "notes": ["The bands, and so the gap, were made self-consistent with spin–orbit coupling, with no atom moved.", "The crystal has an inversion, which with time reversal keeps every level twofold, so no band's spins are split.", "Coordinates of k are in the reciprocal axes of the conventional cell.", "The remaining notes are on the crystal's structure and ground state.", "r²SCAN binds monovalent Cu in halides too weakly against divalent Cu and the metal, by 0.3 to 0.5 eV for each Cu atom in our tests against measurement. So it makes the real CuCl, CuBr and CuI unstable, and halides with less Cu too stable.", "r²SCAN puts Cu's and Ag's filled d levels too high, so such a compound's gap is typically 1 to 2 eV too narrow, and can close."], "structure": {"cell": {"a": 7.164, "c": 6.201}, "sites": [["Cu", "4d", 0, 0.5, 0.25], ["Pd", "2a", 0, 0, 0], ["Cl", "8h", 0.1325, 0.3003, 0]], "relaxed_in": "r²SCAN", "starting_structure": "a calculated one from the Alexandria database"}, "values": {"r²SCAN_gap_without_the_coupling_eV": 0.72, "r²SCAN_gap_with_the_coupling_eV": 0.72, "valence_top_at": "zone-boundary point k = (0.5, 0.5, 0)", "conduction_bottom_at": "zone-boundary point k = (1, 0, 0)", "valence_spin_splitting_meV": 0, "valence_spin_splitting_coefficient_α_eV_Å": 0, "conduction_spin_splitting_meV": 0, "conduction_spin_splitting_coefficient_α_eV_Å": 0}, "ground_state": {"method": "r²SCAN", "program": "dft", "energy_above_hull_meV_per_atom": 38, "magnetic_order": "none"}, "notes_on_the_results": {"notes": ["Without the coupling, neither edge is a threefold level that lies clear of the other bands, so no split-off energy is given."]}, "run_times": {"this_property": ["r²SCAN+SOC single point with band energies (7 atoms, 96 k-points, with a search for the band edges over many further k-points): 6 s on 16 vCPUs (Intel Xeon)."]}}